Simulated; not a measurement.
{"formula": "LiSrTeI", "space_group": "R-3m", "property": "Bader charges", "method": {"name": "r²SCAN+rVV10, with Bader's analysis of the density", "program": "our DFT code", "known_error": "In our tests on over 100 crystals, our DFT code's and VASP's mean charges of an element differed by 0.01 e in the median, and by about 0.3 e at most, in perchlorates, where our DFT code's match a calculation with all the electrons."}, "notes": ["A Bader charge is not an oxidation state: in a salt it's usually smaller, and in an alloy it also counts how the atoms share the space.", "Our own script averages the atoms' charges, and gives any maximum of the density on a bond between two like atoms of a non-metal or metalloid to those atoms.", "The values leave out spin–orbit coupling.", "The remaining notes are on the crystal's structure and ground state.", "The gap in r²SCAN+rVV10 is typically 20 to 30% too narrow, by our tests.", "With spin–orbit coupling a gap in r²SCAN+rVV10 is usually too narrow, so it needn't be nearer the real one than the gap without."], "values": {"mean_charges_e": {"Li": 0.88, "Sr": 1.51, "Te": -1.62, "I": -0.77}, "mean_basin_volumes_Å3": {"Li": 4.1, "Sr": 20.3, "Te": 57.6, "I": 55.5}}, "structure": {"cell": {"a": 4.671, "c": 44.066}, "sites": [["Li", "6c", 0, 0, 0.1881], ["Sr", "6c", 0, 0, 0.4134], ["Te", "6c", 0, 0, 0.1246], ["I", "6c", 0, 0, 0.295]], "relaxed_in": "r²SCAN+rVV10", "starting_structure": "a calculated one from the Alexandria database"}, "ground_state": {"method": "r²SCAN+rVV10", "program": "our DFT code", "energy_above_hull_meV_per_atom": 31, "magnetic_order": "none"}, "run_times": {"this_property": ["Our DFT code, r²SCAN+rVV10 single point with Bader charges (8 atoms, 128 k-points): 24 s on 4 vCPUs (Intel Xeon)."]}}